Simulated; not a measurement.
{"formula": "CoNi5Pt6", "space_group": "Immm", "property": "Bader charges", "method": {"name": "r²SCAN, with Bader's analysis of the density", "program": "our DFT code", "known_error": "In our tests on over 100 crystals, our DFT code's and VASP's mean charges of an element differed by 0.01 e in the median, and by about 0.3 e at most, in perchlorates, where our DFT code's match a calculation with all the electrons."}, "notes": ["A Bader charge is not an oxidation state: in a salt it's usually smaller, and in an alloy it also counts how the atoms share the space.", "Our own script averages the atoms' charges, and gives any maximum of the density on a bond between two like atoms of a non-metal or metalloid to those atoms.", "Electrons between the atoms, as in an electride, count as an atom's unless the density has a maximum there.", "The values leave out spin–orbit coupling.", "The remaining notes are on the crystal's structure and ground state.", "r²SCAN can give a metal moments that are too large, or that the real one lacks, and can choose the wrong order."], "values": {"mean_charges_e": {"Co": 0.65, "Ni": 0.42, "Pt": -0.46}, "mean_basin_volumes_Å3": {"Co": 9.7, "Ni": 9.9, "Pt": 16.5}}, "structure": {"cell": {"a": 3.827, "b": 7.194, "c": 11.484}, "sites": [["Co", "2a", 0, 0, 0], ["Ni", "2d", 0.5, 0, 0.5], ["Ni", "4i", 0, 0, 0.3326], ["Ni", "4j", 0.5, 0, 0.1631], ["Pt", "4h", 0, 0.2469, 0.5], ["Pt", "8l", 0, 0.2514, 0.1671]], "relaxed_in": "r²SCAN", "starting_structure": "a calculated one from the Alexandria database"}, "ground_state": {"method": "r²SCAN", "program": "our DFT code", "energy_above_hull_meV_per_atom": 0, "magnetic_order": "ferromagnetic"}, "run_times": {"this_property": ["Our DFT code, r²SCAN single point with Bader charges (12 atoms, 540 k-points, spin-polarised): 64 s on 16 vCPUs (AMD EPYC)."]}}